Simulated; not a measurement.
{"formula": "YFeO3", "space_group": "P6_3/mmc", "property": "phonon spectrum", "method": {"name": "harmonic phonons by finite displacements in r²SCAN+U", "program": "Our DFT code for the forces and phonopy 4.13 for the dynamical matrices, with our own scripts for the force constants, their interpolation and the sums", "known_error": "In our tests of r²SCAN, 11 of 136 crystals with a measured structure had an imaginary mode, and in 7 crystals whose lowest mode was at 20i to 73i cm⁻¹, VASP's lay within 9 cm⁻¹ of it. Those tests had phonopy's usual interpolation, and not this one, which hasn't been tested against measurement. It's least sure for the softest sound waves, which it can make too stiff or too soft, above all in layers, chains or molecules."}, "notes": ["The force constants are from frozen waves at 6 distinct wavevectors, on a superlattice that is at least 7 Å across.", "Its magnetic state has less symmetry than its space group, as has any distortion that comes with it, which can split modes, and where it makes two kinds of one named point, the softer is listed.", "The LO–TO splitting is from Born charges and ε∞ found by perturbation theory in our DFT code with PBEsol+U, on the crystal as relaxed in PBEsol+U, with a U of 3.5 eV on Fe, so the longitudinal modes and the highest frequency are less sure than the rest.", "The zone's boundary is listed only where a wave doubles the cell.", "A negative frequency is an imaginary one.", "The remaining notes are on the crystal's structure and ground state.", "In our tests on oxides, the gap in r²SCAN with a U missed measured ones by 0.5 eV on average, and was about as often too wide as too narrow.", "r²SCAN+U can choose the wrong magnetic order, or give one to a crystal that really has none."], "caution": "Some of these results are doubtful; see the notes after them.", "structure": {"cell": {"a": 3.526, "c": 11.719}, "sites": [["Y", "2a", 0, 0, 0], ["Fe", "2c", "1/3", "2/3", 0.25], ["O", "2b", 0, 0, 0.25], ["O", "4f", "1/3", "2/3", 0.0856]], "relaxed_in": "r²SCAN+U (U = 2.5 eV on Fe)", "starting_structure": "a calculated one from the Materials Cloud three-dimensional crystals database, as copied in the data set Massive Atomic Diversity"}, "values": {"has_imaginary_modes": true, "most_imaginary_frequency_cm-1": -105, "most_imaginary_at": "M", "highest_frequency_cm-1": 720, "optical_frequencies_at_gamma_cm-1": [98, 99, 111, 115, 126, 136, 142, 169, 172, 327, 342, 356, 357, 357, 397, 401, 402, 409, 428, 429, 444, 453, 468, 504, 653, 654, 719], "frequencies_at_zone_boundary_cm-1": {"M": [-105, 70, 136, 161, 164, 175, 202, 205, 246, 285, 285, 289, 289, 294, 294, 344, 346, 394, 396, 397, 416, 432, 436, 462, 490, 515, 558, 584, 605, 616], "L": [-62, -62, 145, 145, 173, 173, 211, 211, 249, 249, 290, 290, 291, 291, 324, 324, 373, 373, 396, 396, 434, 434, 436, 436, 507, 507, 570, 570, 612, 612], "A": [59, 59, 60, 60, 95, 95, 129, 129, 134, 134, 213, 213, 335, 335, 348, 348, 385, 385, 412, 412, 416, 416, 438, 438, 463, 463, 654, 654, 716, 716]}, "dispersion_cm-1": {"(ζ, 0, 0)": {"ζ = 0": [0, 0, 0, 98, 99, 111, 115, 126, 137, 142, 169, 172, 338, 356, 357, 357, 397, 401, 402, 409, 428, 429, 444, 448, 468, 504, 546, 653, 654, 719], "ζ = 1/4*": [34, 106, 116, 136, 144, 144, 167, 169, 184, 223, 236, 243, 311, 324, 344, 346, 353, 375, 398, 412, 427, 434, 458, 463, 479, 530, 531, 621, 631, 646], "ζ = 1/2": [-103, 69, 136, 164, 167, 185, 195, 202, 246, 268, 272, 291, 301, 315, 317, 332, 346, 393, 396, 397, 414, 444, 455, 472, 493, 513, 560, 581, 603, 611]}, "(ζ, ζ, 0)": {"ζ = 0": [0, 0, 0, 98, 99, 111, 115, 126, 136, 142, 169, 172, 331, 356, 357, 357, 397, 401, 402, 409, 428, 429, 441, 444, 468, 504, 556, 653, 654, 719], "ζ = 1/3*": [-115, 42, 209, 209, 225, 229, 233, 241, 249, 249, 255, 259, 298, 299, 310, 342, 356, 380, 398, 405, 407, 424, 473, 481, 497, 497, 554, 556, 588, 593], "ζ = 1/2": [-103, 69, 136, 164, 167, 185, 195, 202, 246, 268, 272, 291, 301, 315, 317, 332, 346, 393, 396, 397, 414, 444, 455, 472, 493, 513, 560, 581, 603, 611]}, "(0, 0, ζ)": {"ζ = 0": [0, 0, 0, 98, 99, 111, 115, 136, 142, 169, 172, 220, 327, 342, 356, 357, 357, 397, 403, 409, 421, 428, 429, 444, 453, 468, 653, 654, 693, 719], "ζ = 1/4*": [31, 31, 49, 83, 85, 120, 124, 134, 136, 140, 197, 219, 329, 343, 344, 354, 370, 397, 402, 411, 419, 424, 432, 442, 457, 467, 653, 653, 703, 720], "ζ = 1/2": [59, 59, 60, 60, 95, 95, 129, 129, 134, 134, 213, 213, 335, 335, 348, 348, 385, 385, 412, 412, 416, 416, 438, 438, 463, 463, 654, 654, 716, 716]}}, "density_of_states": {"bin_width_cm-1": 40, "percent_of_modes": [1, 2, 3, 7, 10, 6, 9, 6, 9, 9, 10, 7, 6, 2, 4, 6, 1, 0], "percent_imaginary": 2.7}, "mean_frequency_cm-1": null, "zero_point_energy_meV_per_atom": null, "vibrational_entropy_J_per_K_mol_atoms": null, "isochoric_heat_capacity_J_per_K_mol_atoms": null}, "ground_state": {"method": "r²SCAN+U", "program": "our DFT code", "energy_above_hull_meV_per_atom": 43, "magnetic_order": "antiferromagnetic"}, "notes_on_the_results": {"notes": ["For the interpolation, each force constant, apart from the dipoles' part, which is summed by Ewald's method, is shared among its pair's periodic images, with weights that fall as the seventh power of their distance, and the shares are then adjusted to meet Born and Huang's conditions of rotational invariance and zero stress. That leaves the modes at the superlattice's own wavevectors as they were calculated.", "There are imaginary modes at 4 of the 6 wavevectors that were calculated. The lowest calculated mode is 105i cm⁻¹ at M. It has 72% of its kinetic energy on Y and 28% on O, and moves the atoms mostly along c. O moves furthest. So the crystal would distort at 0 K, unless zero-point motion prevents it. Heat can make such a structure stable, which harmonic phonons can't show.", "The optical frequencies at Γ are without the shift of the longitudinal modes, which takes none above the highest.", "The sums over the modes don't count as values, since they need every mode to be real. With every imaginary mode, which is 2.7% of all, taken as a real one of the same size, the sums over the zone give a mean frequency of 337 cm⁻¹, a zero-point energy of 62.7 meV per atom, and at 298 K an entropy of 19.6 and a heat capacity of 19.7 J/(K·mol of atoms).", "The forces are those of its calculated antiferromagnetic order at 0 K.", "The dispersion's lines are in the reciprocal axes of the conventional cell, and run from Γ up to the wave that doubles the primitive cell. A point with * is interpolated, which is least sure for the lowest branches, and can make a real mode imaginary, or an imaginary one real. At ζ = 0 the longitudinal modes have their shift for that direction. On a superlattice under 10 Å across, a low mode with * can be off by half or more, as one was in our test of HfVGe. A mode with * that lies below the lowest calculated one may be the interpolation's own error. The moments make some equivalent directions unlike. Each line is only one of those, and its indices don't say which.", "The remaining notes are on the crystal's structure and ground state.", "The crystal lies 43 meV per atom above another structure of this formula, a measured one (COD 2101386) in space group Pnma.", "A non-collinear magnetic order, of which none was calculated, is likely to be lower.", "In its magnetic order, a distortion shifts atoms by up to 0.03 Å, which is averaged out in the structure that is given."]}, "run_times": {"this_property": ["Our DFT code, r²SCAN+U single point, 47 runs (spin-polarised): from 16 s (20 atoms, 96 k-points) to 1.9 min (40 atoms, 48 k-points) on 16 vCPUs (AMD EPYC), summing to 45 min.", "Our DFT code, PBEsol+U single point, 2 runs (20 atoms, spin-polarised): 17 s (32 k-points) and 41 s (162 k-points) on 4 vCPUs (AMD EPYC).", "Our DFT code, PBEsol+U relaxation (20 atoms, 32 k-points, spin-polarised, 6 steps): 32 s on 4 vCPUs (AMD EPYC).", "Our DFT code, PBEsol+U single point with band energies, 3 runs (20 atoms, 162 k-points, spin-polarised): from 14 s (bands at 24 k-points) to 19 s (bands at 72 k-points) on 16 vCPUs (AMD EPYC), summing to 51 s.", "Our DFT code, PBEsol+U DFPT permittivity and Born charges with their ground state (20 atoms, 135 k-points, 240-point k-mesh for the field's response in a reduced basis, spin-polarised): 6.0 min on 16 vCPUs (AMD EPYC).", "phonopy, phonon spectrum and thermal properties from given force constants (10 atoms): 3 s on 4 vCPUs (Intel Xeon).", "phonopy, phonon spectrum and thermal properties from given force constants (10 atoms): 9 s on 1 vCPU (Intel Xeon).", "phonopy, phonon density of states from given force constants (10 atoms): 3 s on 1 vCPU (Intel Xeon).", "phonopy, phonon dispersion from given force constants (10 atoms): 1 s on 1 vCPU (Intel Xeon).", "Together these used 14 vCPU-hours."]}}